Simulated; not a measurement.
{"formula": "RbK2VO4", "space_group": "I-42m", "property": "spin–orbit splittings at the band edges", "method": {"name": "r²SCAN with spin–orbit coupling", "program": "dft", "known_error": "In our tests on 11 semiconductors with no atom heavier than tellurium, r²SCAN's split-off energies were typically 5% under the measured ones (in Carrier and Wei, arXiv:cond-mat/0403409), while its gaps are usually too narrow, and its spin splittings have had only one test against measurement (Sakano et al., arXiv:1205.3005)."}, "notes": ["The bands, and so the gap, were made self-consistent with spin–orbit coupling, with no atom moved.", "Coordinates of k are in the reciprocal axes of the conventional cell.", "The remaining notes are on the crystal's structure and ground state.", "In a chromate or an alkali metal's vanadate, the gap in r²SCAN can be too wide, as four were by 15 to 23% in our tests."], "values": {"r²SCAN_gap_without_the_coupling_eV": 4.27, "r²SCAN_gap_with_the_coupling_eV": 4.27, "valence_top_at": "zone-boundary point k = (0.5, 0.5, 0)", "conduction_bottom_at": "zone-boundary point k = (0, 0, 1)", "valence_spin_splitting_meV": 0, "valence_spin_splitting_coefficient_α_eV_Å": "under 0.05", "conduction_spin_splitting_meV": 0, "conduction_spin_splitting_coefficient_α_eV_Å": "under 0.05"}, "structure": {"cell": {"a": 6.447, "c": 7.368}, "sites": [["Rb", "2a", 0, 0, 0], ["K", "4d", 0, 0.5, 0.25], ["V", "2b", 0, 0, 0.5], ["O", "8i", 0.1551, 0.1551, 0.3674]], "relaxed_in": "r²SCAN", "starting_structure": "a calculated one from the Alexandria database"}, "ground_state": {"method": "r²SCAN", "program": "dft", "energy_above_hull_meV_per_atom": 38, "magnetic_order": "none"}, "notes_on_the_results": {"notes": ["Without the coupling, the valence edge at the zone-boundary point k = (0.5, 0.5, 0) has three levels within 231 meV. With it, the second pair of levels there lies 177 meV lower than the first, and the third 232 meV lower. The closest fit to one threefold level has a split-off energy of 14 meV. That doesn't count as a value, since unrelated levels can fit so small an energy by chance.", "Without the coupling, the conduction edge isn't a threefold level that lies clear of the other bands, so it gets no split-off energy.", "Spins at the valence edge: the band's two branches lie within 1 meV of each other. Near the zone-boundary point k = (0.5, 0.5, 0) they have no splitting that is linear in k, or one with a coefficient under 0.05 eV Å.", "Spins at the conduction edge: the band's two branches lie within 1 meV of each other. Near the zone-boundary point k = (0, 0, 1) they have no splitting that is linear in k, or one with a coefficient under 0.05 eV Å.", "The remaining notes are on the crystal's structure and ground state.", "Another structure of this formula, one from our own calculations in space group P2_1/m, lies 33 meV per atom below the crystal."]}, "run_times": {"this_property": ["r²SCAN+SOC single point with band energies (8 atoms, 75 k-points, with a search for the band edges over many further k-points): 35 s on 16 vCPUs (Intel Xeon)."]}}